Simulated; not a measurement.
{"formula": "Ni2CrTi3(PO4)6", "space_group": "R3", "property": "lattice thermal conductivity", "of": {"temperature_K": 600}, "method": {"name": "the phonons' Boltzmann equation with three-phonon, four-phonon and isotope scattering but none by spins, and wave-like tunnelling between branches, on forces from r²SCAN+U", "program": "The DFT code, phono3py 4.13 and FourPhonon 1.3, with our own scripts for the force constants", "known_error": "In our test of r²SCAN near 300 K on 7 crystals with such strongly damped phonons, it was typically a factor of 1.4 from the measured value, and mostly too low. None of those was a metal or a magnet, or held hydrogen."}, "notes": ["The crystal is taken as perfectly ordered, and any mixing of its elements on one kind of site, as in a solid solution, would usually lower the conductivity, and greatly if their masses differ widely.", "The conductivity is a mean over directions, for the perfect lattice as it is at 0 K, whether or not that survives to this temperature.", "The force constants were fitted to the forces in 88 randomly displaced supercells, with Born charges found by perturbation theory with PBEsol+U, on the crystal as relaxed in that, with a U of 2.8 eV on Cr, 6.2 eV on Ni and 4 eV on Ti.", "The forces are those of the ferrimagnetic state that was calculated, at 0 K. Heat that the spins carry is left out, and so is their scattering of phonons. That scattering would lower the lattice's part, above all where the spins are disordered. In our test at 300 K, MnF₂, MnO and MnTe, and NiO and Fe₂O₃ with a U, came out at 0.7 to 1.4 times their measured conductivities, but Cr₂O₃ at 3.4 times.", "The strongest bonds set the cubic forces' share, which says little of a loosely held atom.", "The carriers' medians are weighted by the heat that each mode carries, and that of the free path needn't be the product of the other two. These medians follow whichever modes still carry the heat, so more scattering can raise them.", "Branches are counted from the lowest at each wavevector.", "The phonons' mesh has 225 wavevectors, and a listed mode's share of the heat is that of all its equivalent wavevectors together. The modes nearest Γ also stand for the longer waves that the mesh misses, so their shares, and those of the lowest frequencies, depend on the mesh. The four-phonon rates are sampled at random, so the lifetime and share of a mode that is scattered mostly that way can be far off.", "Tunnelling between branches is in the conductivity, and is left out of the shares of the heat and of the medians.", "An element's sites are numbered in the order in which the structure lists them.", "The heat capacity and the diffusivity too are the vibrations' alone.", "Wavevectors q are in the reciprocal axes of the conventional cell.", "The remaining notes are on the crystal's structure and ground state.", "In our tests on oxides, the gap in r²SCAN with a U missed measured ones by 0.5 eV on average, and was about as often too wide as too narrow.", "r²SCAN+U can choose the wrong magnetic order, or give one to a crystal that really has none."], "caution": "Some of these results are doubtful; see the notes after them.", "structure": {"cell": {"a": 8.557, "c": 20.362}, "sites": [["Ni", "3a", 0, 0, -0.0002], ["Ni", "3a", 0, 0, 0.4987], ["Cr", "3a", 0, 0, 0.6388], ["Ti", "3a", 0, 0, 0.1448], ["Ti", "3a", 0, 0, 0.3579], ["Ti", "3a", 0, 0, 0.8545], ["P", "9b", 0.0037, 0.2946, 0.7476], ["P", "9b", 0.001, 0.7022, 0.2508], ["O", "9b", 0.0056, 0.8001, 0.3127], ["O", "9b", 0.0184, 0.1967, 0.8088], ["O", "9b", 0.0114, 0.8338, 0.9231], ["O", "9b", 0.0218, 0.1901, 0.4261], ["O", "9b", 0.1364, 0.4717, 0.3528], ["O", "9b", 0.1481, 0.677, 0.857], ["O", "9b", 0.1698, 0.4878, 0.7424], ["O", "9b", 0.1688, 0.6837, 0.2393]], "relaxed_in": "r²SCAN+U (U = 2.4 eV on Ni, 1 eV on Cr and 1.4 eV on Ti)", "starting_structure": "a calculated one from the Materials Project"}, "values": {"conductivity_W_per_m_K": 2.3, "conductivity_by_axis_W_per_m_K": {"a": 2.3, "b": 2.3, "c": 2.1}, "isotopically_pure_conductivity_W_per_m_K": 2.3, "conductivity_in_100_nm_grains_W_per_m_K": 2.0, "conductivity_by_axis_within_one_100_nm_grain_W_per_m_K": {"a": 2.1, "b": 2.1, "c": 1.9}, "frequency_below_which_heat_is_carried_in_100_nm_grains_cm-1": {"50%": 74, "90%": 227}, "percent_of_heat_by_the_lowest_three_branches_in_100_nm_grains": 70, "lattice_thermal_diffusivity_mm2_per_s": 0.76, "isochoric_heat_capacity_MJ_per_m3_K": 2.99, "heat_carriers": {"median_free_path_nm": 21, "median_speed_km_per_s": 4.0, "median_lifetime_ps": 3.5, "percent_of_heat_capacity_that_carries_half_the_heat": 0.27}, "frequency_below_which_heat_is_carried_cm-1": {"50%": 60, "90%": 197}, "percent_of_heat_by_frequency_cm-1": {"0 to 50": 43, "50 to 100": 34, "100 to 150": 6, "150 to 200": 7, "200 to 250": 3, "250 to 300": 1, "300 to 350": 1, "over 350": 5}, "percent_of_heat_by_branch": {"1": 22, "2": 35, "3": 19, "4": 1, "5": 1, "6": 1, "7 to 108": 22}, "modes_that_carry_the_most_heat": [{"branch": 2, "at": "q = (1/5, 0, 0)", "equivalent_wavevectors": 6, "frequency_cm-1": 40, "speed_km_per_s": 4.4, "lifetime_ps": 15, "percent_of_heat": 12.4}, {"branch": 3, "at": "q = (1/5, 0, 0)", "equivalent_wavevectors": 6, "frequency_cm-1": 74, "speed_km_per_s": 7.2, "lifetime_ps": 3.5, "percent_of_heat": 7.7}, {"branch": 2, "at": "q = (1/5, 0, 1/3)", "equivalent_wavevectors": 6, "frequency_cm-1": 47, "speed_km_per_s": 4.2, "lifetime_ps": 8.9, "percent_of_heat": 5.4}, {"branch": 2, "at": "q = (0, 1/5, 1/3)", "equivalent_wavevectors": 6, "frequency_cm-1": 45, "speed_km_per_s": 4.1, "lifetime_ps": 8.4, "percent_of_heat": 4.8}, {"branch": 1, "at": "q = (0, 1/5, 1/3)", "equivalent_wavevectors": 6, "frequency_cm-1": 44, "speed_km_per_s": 4.1, "lifetime_ps": 7.5, "percent_of_heat": 4.2}, {"branch": 3, "at": "q = (0, 0, 1/3)", "equivalent_wavevectors": 2, "frequency_cm-1": 42, "speed_km_per_s": 7.7, "lifetime_ps": 9.1, "percent_of_heat": 4.2}, {"branch": 1, "at": "q = (1/5, 0, 1/3)", "equivalent_wavevectors": 6, "frequency_cm-1": 45, "speed_km_per_s": 4.0, "lifetime_ps": 7.7, "percent_of_heat": 4.2}, {"branch": 1, "at": "q = (1/5, 0, 0)", "equivalent_wavevectors": 6, "frequency_cm-1": 37, "speed_km_per_s": 3.7, "lifetime_ps": 5.5, "percent_of_heat": 3.2}], "heat_capacity_weighted_anharmonic_linewidth_percent_of_frequency": 4.7, "cubic_forces_at_classical_thermal_displacements_percent_of_harmonic": 19, "four_phonon_percent_of_heat_carrying_phonons_scattering": 19, "tunnelling_percent_of_conductivity": 45}, "ground_state": {"method": "r²SCAN+U", "program": "dft", "energy_above_hull_meV_per_atom": 16, "magnetic_order": "ferrimagnetic", "kind_of_order_is_decided_in_this_method": false}, "notes_on_the_results": {"notes": ["Those differ slightly, which adds to the error of any difference between the runs, and can by itself fail a check.", "The conductivity would be 15% higher without four-phonon scattering, and unchanged in the relaxation-time approximation.", "Our own correction for the longest sound waves, which phono3py's mesh samples poorly, gives 11% of the conductivity.", "The grains' walls are taken to scatter every phonon. The conductivity in grains includes 1.0 W/(m K) of tunnelling, which was calculated again with the walls' scattering added to the modes' widths. The values by axis within one grain include tunnelling.", "Tunnelling isn't calculated again for the mean values without four-phonon scattering and with one isotope of each element, but is held at 1.0 W/(m K).", "By the fitted force constants, the lowest optical mode at Γ is 103 cm⁻¹, with 82% of its kinetic energy on O (32% on O2 and 27% on O5); and the lowest mode of the waves that double the cell, at q = (1/2, 0, 1/2), is 69 cm⁻¹, with 57% of its kinetic energy on O (13% on O6 and 12% on O1), 15% on P (12% on P2), 12% on Ti and 11% on Ni. A mode can be low because its atoms are heavy, so these shares needn't show which atom is held most loosely.", "At 600 K its phonons are strongly damped. Heat then also shifts their frequencies, which is left out, and can change the value by a third or more.", "A separate calculation of its harmonic spectrum, by frozen waves, found no imaginary mode at its own wavevectors.", "The remaining notes are on the crystal's structure and ground state.", "The lowest calculated mixture of competing phases rests on the fitted energy of Ni, with which that metal's compounds are usually off by 0.1 eV for each of its atoms, and seldom by over 0.3. Alloys and other metal-rich compounds of Ni are left out in r²SCAN+U, and one of them might lower the mixture.", "The magnetic order is undecided, since the lowest states are too close to rank with confidence.", "The gap depends on the order: in r²SCAN+U and on the same k-points, another state, with opposed spins and no net moment, has a gap that is 0.05 eV wider."]}, "run_times": {"this_property": ["Drawing of randomly displaced supercells: 9 s on 4 vCPUs (AMD EPYC).", "r²SCAN+U single point, 76 runs (spin-polarised): from 29 s (108 atoms, 4 k-points) to 16 min (180 atoms, 4 k-points) on 16 vCPUs, summing to 5.8 h.", "r²SCAN+U single point, 18 runs (spin-polarised): from 4.3 min (144 atoms, 4 k-points) to 58 min (180 atoms, 4 k-points) on 16 vCPUs, summing to 7.0 h.", "r²SCAN+U single point, 2 runs (180 atoms, 4 k-points, spin-polarised): 1.8 to 3.4 h each on 32 vCPUs (Intel Xeon).", "r²SCAN+U single point, with its SCF unconverged, 2 runs (180 atoms, 4 k-points, spin-polarised): 14 to 37 min each on 16 vCPUs.", "PBEsol+U single point, 2 runs (36 atoms, 3×3×3 k-mesh, spin-polarised): 36 to 50 s each on 4 vCPUs (Intel Xeon).", "PBEsol+U single point (36 atoms, 98 k-points, spin-polarised): 14 s on 16 vCPUs (AMD EPYC).", "PBEsol+U search for the lowest filling of the orbitals (36 atoms, 9 k-points, spin-polarised, light settings): 3.0 min on 4 vCPUs (Intel Xeon).", "PBEsol+U relaxation (36 atoms, 3×3×3 k-mesh, spin-polarised, 8 steps): 19 s on 16 vCPUs (AMD EPYC).", "PBEsol+U single point with band energies, 3 runs (36 atoms, 98 k-points, spin-polarised): from 64 s (bands at 40 k-points) to 81 s (bands at 30 k-points) on 16 vCPUs (Intel Xeon), summing to 3.5 min.", "PBEsol+U DFPT permittivity and Born charges with their ground state (36 atoms, 50 k-points, further k-points of its own for the field's response, spin-polarised): 3.6 min on 16 vCPUs (Intel Xeon).", "phono3py and FourPhonon, phonon Boltzmann transport with three-phonon scattering and randomly sampled four-phonon processes, after a fit of force constants to given forces (36 atoms, 225 three-phonon q-points): 18 min on 16 vCPUs (AMD EPYC).", "Together these used 391 vCPU-hours."]}}